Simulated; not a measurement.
{"formula": "BaIn2Sn3", "space_group": "P6/mmm", "property": "electric field gradients and quadrupole couplings", "method": {"name": "r²SCAN", "program": "dft", "known_error": "In our tests on 74 crystals, 83 quadrupole couplings of various elements lay typically 10% from the measured ones, and within 25% four times in five, though small ones can be far off."}, "notes": ["The gradients are for atoms at rest. Vzz is the tensor's principal value of largest size. A coupling is the size of eQVzz/h, for the isotope's tabulated quadrupole moment Q (Stone, IAEA, INDC(NDS)-0833, 2021).", "Spin–orbit coupling is left out, which can move the gradients at and beside In and Sn. In our tests it moved some heavy elements' by next to nothing, and Bi's in Bi₂Se₃ by over half.", "The remaining notes are on the crystal's structure and ground state.", "r²SCAN puts grey tin, the reference for Sn, about 0.1 eV per atom too far below white tin, the metal (against the real difference in Mehl et al., arXiv:2010.07168). So a metal's formation energy can be about 0.1 eV too high for each Sn atom, as our fit to measured intermetallics also finds, with a wide scatter. That changes its energy above the hull only where elemental Sn is a competing phase."], "caution": "Some of these results are doubtful; see the notes after them.", "values": {"sites": {"Ba": {"Vzz_1e21_V_per_m2": 2.27, "asymmetry": 0.0, "isotope": "137Ba", "quadrupole_coupling_size_MHz": 13.0, "highest_NQR_line_MHz": 6.48}, "In": {"Vzz_1e21_V_per_m2": -1.54, "asymmetry": 0.0, "Vzz_axis": "along c", "isotope": "115In", "quadrupole_coupling_size_MHz": 28.7, "highest_NQR_line_MHz": 4.78}, "Sn": {"Vzz_1e21_V_per_m2": 5.91, "asymmetry": 0.93}}}, "structure": {"cell": {"a": 6.493, "c": 5.164}, "sites": [["Ba", "1a", 0, 0, 0], ["In", "2c", "1/3", "2/3", 0], ["Sn", "3g", 0.5, 0, 0.5]], "relaxed_in": "r²SCAN", "starting_structure": "a calculated one from the Alexandria database"}, "ground_state": {"method": "r²SCAN", "program": "dft", "energy_above_hull_meV_per_atom": 173, "magnetic_order": "none"}, "notes_on_the_results": {"notes": ["At In, a coarser mesh of k-points changes the gradient by 15%.", "By Löwdin's projections, In's p orbital along the axis of Vzz holds 0.60 electrons, and the two across it 0.61 each on average. These counts move charge from anions to cations, so they compare only between sites with like neighbours, and to about 0.03 electron. In our tests an imbalance of under 0.2 electron followed the gradient poorly.", "At Ba and Sn, a coarser mesh of k-points may change the gradient by up to a quarter, or by 0.04 × 10²¹ V/m² where it is small.", "Where the asymmetry is near 1, Vzz's sign and axis say little."]}, "run_times": {"this_property": ["r²SCAN single point with electric field gradients (6 atoms, 2,704 k-points): 16 s on 16 vCPUs (Intel Xeon).", "r²SCAN single point with electric field gradients (6 atoms, 1,300 k-points): 36 s on 4 vCPUs (Intel Xeon).", "r²SCAN single point (6 atoms, 640 k-points): 10 s on 4 vCPUs (AMD EPYC).", "Together these used 7.3 vCPU-minutes."]}}